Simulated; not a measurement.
{"material": "amorphous Ge₃₆Se₃₂Te₃₂", "family": "selector and phase-change alloys", "design": {"base": "Ge", "second": "Te", "second_percent": 32, "third": "Se", "third_percent": 32, "fourth": null, "fourth_percent": 0}, "nominal_atomic_percent": {"Ge": 36.0, "Se": 32.0, "Te": 32.0}, "method": "One cell of this glass, which learned potentials quenched from the melt and DFT then relaxed. One cell's values scatter about the glass's. The melts were cooled under a load, which was chosen to bring six trial glasses near their measured densities. So fast a quench leaves more disorder than a real glass has, and the composition may really crystallise or unmix. VASP then calculated the cells in r²SCAN+rVV10 at one k-point, without spin. A cell counts as relaxed if no force is over 0.15 eV/Å. A learned potential proposes how the ions follow a strain or a field, and directions in which it slides are pinned. That can leave one cell's modulus a fifth too high. The moduli are Voigt's averages, an upper bound. Neighbours are counted within 0.4 Å of the sum of their covalent radii but not across four-membered rings, and their means are over the atoms. The mean bond length averages each kind of bond's median. The formation energy is from the elements' crystals and molecules, whose runs had their own cutoff and k-meshes, with no correction. The electrons' responses are plain r²SCAN's. The spectrum is of independent electrons on a finer mesh, with the empty bands raised by HSE06's shift. Tauc's line is fitted where α is 100,000 to 400,000 per cm. The index is at 1550 nm, from that spectrum alone. The index leaves out the defects' absorption, below the Tauc gap or under 0.25 eV in r²SCAN. A nearly gapless cell's index can be a fifth from the others'.", "check_against_measurements": {"summary": "Against measurements on chalcogenide films and glasses, this method's mean error, and its root-mean-square error in a change, were: density 3% low and 4% (32 cases, and 1 with no value); Young's modulus 14% low and 20% (32 cases); index 7% high and 11% (18 cases); dielectric constant κ 4% high and 24% (8 cases, and 2 with no value); Tauc gap 22% low and 29% (27 cases). Over amorphous materials of all sorts, they were 1% high and 2% for 50 bond lengths, and 1% high and 13% for 53 coordination numbers. Between like materials the Tauc gap did no better than predicting no change. There were too few cases to judge dielectric constant κ. No formation energy or thermal conductivity was compared.", "properties": {"density": {"bar": "met", "least_change_taken_as_resolved": "10%"}, "Young's modulus": {"bar": "missed, with an error in a change of 20%, against a bar of 13% and 44% for predicting no change", "least_change_taken_as_resolved": "22%"}, "refractive index": {"bar": "missed, with an error in a change of 11%, against a bar of 3.5% and 22% for predicting no change", "least_change_taken_as_resolved": "13%"}, "mean bond length": {"bar": "missed, with an error in a change of 2.7% among films, against a bar of 2% and 22% for predicting no change", "least_change_taken_as_resolved": "4%"}, "mean coordination number": {"bar": "missed, with an error in a change of 13% (15% among films), against a bar of 10% and 69% for predicting no change", "least_change_taken_as_resolved": "17%"}}, "failed": {"Tauc gap, between like materials": "an error in a change of 29%, against a bar of 9% and 24% for predicting no change"}}, "atoms_in_the_cell": {"Ge": 36, "Se": 32, "Te": 32}, "density_g_per_cm3": 4.915, "youngs_modulus_gpa": 15.282, "mean_coordination": 2.72, "mean_bond_length_angstrom": 2.519, "formation_energy_ev_per_atom": -0.066, "static_dielectric_constant": 17.617, "refractive_index": 3.414, "tauc_gap_ev": 0.696, "bulk_modulus_gpa": 14.461, "shear_modulus_gpa": 5.772, "electronic_dielectric_constant": 10.333, "hse06_gap_between_levels_at_gamma_ev": 0.922, "failures": [], "structure_from_the_learned_potential": {"cubic_cell_side_angstrom": 14.589, "positions_angstrom": {"Ge": [[4.072, 7.94, 2.764], [10.012, 0.666, 2.367], [8.246, 4.109, 11.212], [8.241, 7.331, 13.042], [7.348, 1.594, 7.303], [8.497, 12.024, 1.789], [10.536, 9.248, 14.551], [3.525, 10.548, 5.289], [5.307, 7.382, 5.954], [2.068, 10.032, 0.577], [3.759, 1.447, 8.4], [0.346, 2.747, 2.269], [8.3, 6.289, 0.754], [9.132, 0.504, 10.063], [11.186, 7.53, 6.051], [0.848, 6.137, 10.446], [4.218, 2.669, 1.311], [11.815, 13.883, 11.722], [14.386, 7.396, 13.426], [13.533, 10.819, 8.411], [3.21, 8.302, 11.818], [14.335, 1.909, 13.203], [11.192, 12.373, 9.833], [3.365, 5.33, 8.265], [11.076, 8.011, 2.894], [5.098, 8.658, 13.622], [9.714, 13.169, 5.236], [1.157, 10.569, 4.399], [10.841, 5.444, 1.592], [2.922, 0.132, 13.625], [3.865, 11.861, 12.565], [11.733, 3.597, 4.617], [8.351, 9.754, 5.644], [6.489, 0.455, 3.386], [1.597, 12.84, 7.152], [10.255, 3.438, 8.146]], "Se": [[12.062, 4.403, 6.866], [1.69, 12.804, 12.942], [12.406, 12.818, 7.813], [14.557, 12.329, 5.457], [2.412, 7.358, 9.107], [12.459, 9.318, 1.287], [8.912, 8.657, 1.654], [10.68, 1.098, 8.318], [2.109, 2.196, 12.835], [9.885, 7.413, 8.158], [8.746, 0.846, 4.609], [1.228, 9.562, 12.973], [2.257, 4.067, 1.699], [4.183, 10.415, 10.776], [12.175, 10.266, 10.305], [4.881, 10.117, 3.355], [1.27, 11.208, 8.882], [7.232, 9.523, 12.946], [13.676, 7.564, 11.007], [3.667, 6.438, 4.526], [1.947, 7.905, 1.643], [4.983, 1.977, 6.467], [9.957, 0.644, 12.29], [10.615, 12.812, 2.843], [8.25, 3.888, 7.021], [10.491, 4.298, 10.39], [3.76, 12.785, 6.119], [10.583, 7.767, 12.703], [4.403, 10.82, 0.182], [10.659, 9.818, 5.043], [4.475, 9.307, 7.079], [5.586, 5.711, 7.579]], "Te": [[13.403, 4.848, 2.967], [12.399, 12.539, 13.854], [4.68, 13.788, 9.551], [5.245, 14.174, 12.31], [1.375, 4.504, 6.796], [7.27, 11.987, 4.911], [9.491, 4.165, 3.478], [6.989, 2.014, 10.159], [13.869, 0.617, 11.01], [8.305, 9.388, 8.228], [6.081, 3.152, 3.012], [13.865, 0.782, 0.878], [1.249, 0.716, 7.91], [5.054, 3.299, 13.484], [3.507, 0.157, 1.567], [3.817, 3.506, 10.067], [14.528, 8.283, 4.542], [5.526, 6.703, 0.909], [7.934, 3.497, 13.803], [12.474, 1.067, 4.661], [7.536, 7.485, 4.648], [13.599, 8.393, 7.181], [0.587, 1.59, 4.577], [1.841, 5.606, 12.773], [7.663, 14.517, 0.977], [10.983, 3.4, 14.438], [13.327, 4.323, 13.191], [14.589, 4.045, 9.156], [1.006, 11.81, 2.103], [9.758, 11.63, 13.76], [8.637, 12.602, 9.435], [7.05, 6.389, 10.924]]}}, "structure_relaxed_by_dft": {"cubic_cell_side_angstrom": 14.607, "positions_angstrom": {"Ge": [[3.994, 7.936, 2.641], [10.026, 0.686, 2.349], [8.164, 4.005, 11.112], [8.214, 7.327, 13.076], [7.356, 1.521, 7.173], [8.444, 12.062, 1.879], [10.534, 9.265, 0.004], [3.469, 10.512, 5.153], [5.201, 7.379, 5.876], [1.961, 10.078, 0.516], [4.005, 1.229, 8.143], [0.369, 2.689, 2.292], [8.111, 6.207, 0.762], [9.098, 0.399, 10.044], [11.231, 7.505, 6.121], [1.027, 6.11, 10.497], [4.227, 2.75, 1.456], [11.799, 13.915, 11.749], [14.279, 7.477, 13.302], [13.665, 10.849, 8.402], [2.922, 8.599, 11.721], [14.363, 1.908, 13.261], [11.287, 12.374, 9.857], [3.526, 5.12, 8.242], [11.104, 7.98, 2.899], [5.007, 8.662, 13.38], [9.703, 13.188, 5.267], [1.111, 10.563, 4.334], [11.103, 5.455, 1.66], [2.908, 0.15, 14.01], [3.801, 12.097, 12.593], [11.755, 3.611, 4.763], [8.317, 9.718, 5.662], [6.528, 0.614, 3.504], [1.663, 12.845, 6.996], [10.278, 3.411, 8.244]], "Se": [[12.111, 4.423, 7.018], [1.612, 12.902, 13.279], [12.497, 12.817, 7.818], [14.529, 12.322, 5.427], [2.804, 7.167, 9.293], [12.478, 9.376, 1.324], [8.935, 8.65, 1.676], [10.677, 1.058, 8.337], [2.094, 2.121, 12.968], [9.768, 7.25, 8.082], [8.83, 0.922, 4.675], [0.867, 9.764, 13.039], [2.227, 4.125, 1.692], [4.075, 10.683, 10.783], [12.381, 10.321, 10.361], [4.866, 10.076, 3.258], [1.399, 11.223, 8.749], [7.206, 9.546, 12.909], [13.833, 7.579, 10.813], [3.593, 6.42, 4.4], [1.826, 7.962, 1.604], [5.049, 2.133, 6.236], [9.887, 0.596, 12.292], [10.628, 12.829, 2.869], [8.307, 3.857, 7.082], [10.493, 4.297, 10.458], [3.74, 12.772, 5.824], [10.588, 7.756, 12.786], [4.3, 10.718, 0.055], [10.629, 9.782, 5.116], [4.371, 9.305, 6.987], [5.663, 5.686, 7.438]], "Te": [[13.503, 4.818, 3.129], [12.389, 12.528, 13.88], [5.314, 13.849, 9.068], [5.108, 14.337, 12.721], [1.422, 4.59, 6.803], [7.242, 11.988, 4.944], [9.586, 4.339, 3.553], [6.863, 1.767, 10.092], [13.791, 0.734, 11.03], [8.272, 9.285, 8.231], [6.145, 3.327, 3.063], [13.717, 0.77, 0.876], [1.447, 0.617, 7.97], [5.128, 3.151, 13.589], [3.348, 0.343, 1.971], [3.859, 3.217, 9.967], [14.402, 8.347, 4.549], [5.346, 6.697, 0.719], [8.016, 3.541, 13.814], [12.515, 1.072, 4.747], [7.449, 7.476, 4.619], [13.668, 8.416, 7.253], [0.578, 1.614, 4.664], [1.888, 5.792, 12.899], [7.65, 14.579, 1.072], [11.069, 3.439, 14.492], [13.506, 4.39, 13.436], [0.146, 4.032, 9.203], [1.0, 11.869, 2.083], [9.731, 11.653, 13.806], [8.739, 12.505, 9.388], [7.07, 6.394, 10.949]]}}, "run_times": ["melt and quench on a learned NEP in LAMMPS, and an anneal on PET-MAD-S 1.6, 6 runs (100 atoms): 980 to 1,130 s each on 4 vCPUs (AMD EPYC).", "r²SCAN+rVV10 relaxation in VASP, 6 runs (100 atoms): 590 to 2,895 s each on 16 vCPUs (AMD EPYC).", "r²SCAN response to a field in VASP, 4 runs (100 atoms): 1,238 to 2,182 s each on 16 vCPUs (AMD EPYC, Intel Xeon).", "r²SCAN+rVV10 force constants in VASP, 4 runs (100 atoms): 425 to 719 s each on 16 vCPUs (AMD EPYC, Intel Xeon).", "r²SCAN+rVV10 elastic constants in VASP, 6 runs (100 atoms): 661 to 1,434 s each on 16 vCPUs (AMD EPYC, Intel Xeon).", "HSE06 levels in VASP, 4 runs (100 atoms): 146 to 320 s each on 16 vCPUs (AMD EPYC).", "r²SCAN optical spectrum in VASP, 4 runs (100 atoms): 413 to 926 s each on 16 vCPUs (AMD EPYC)."]}